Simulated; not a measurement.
{"formula": "CsAu", "space_group": "Pm-3m", "property": "relaxed structure and ground state", "method": {"name": "r²SCAN+D3", "program": "dft", "in_general": "The crystal is relaxed with density functional theory in a plane-wave PAW code, using r²SCAN+D3, with spin. That is r²SCAN, a meta-GGA functional, with the D3(BJ) correction for dispersion forces. DFT starts from a learned potential's guess (PET-MAD or PET-OMat) where that lies near the starting structure, and from the starting structure too where the guess goes far. A few collinear magnetic orders are tried wherever a moment survives, and the relaxation keeps the starting symmetry unless such an order lowers it. All this is at 0 K, for perfectly ordered crystals, without zero-point energy, spin–orbit coupling or a Hubbard U. D3 adds an attraction between pairs of atoms, whose strength goes by their elements and their numbers of neighbours. It is used with Becke–Johnson damping and without its three-body term. D4 has one, but its pair terms differ too, since they depend on charges and have other fitted numbers. In the binding between layers, chains or molecules, that difference outweighed the triples in about half of 38 crystals that we compared. For some elements the pairs' strength can change abruptly with the number of neighbours, which put steps of up to 75 meV per atom in the energies of their measured crystals as we scaled the cells. Such steps turned up with Cr, Mn, Fe, Co, Ni, Ge, Mo, Tc, Ru, Pd, In, Sn, W, Re, Tl and Pb, though seldom with some of them."}, "structure": {"cell": {"a": 4.218}, "sites": [["Cs", "1a", 0, 0, 0], ["Au", "1b", 0.5, 0.5, 0.5]], "relaxed_in": "r²SCAN+D3", "starting_structure": "a measured one from the Crystallography Open Database", "before_relaxation": {"space_group": "Pm-3m", "cell": {"a": 4.258}, "sites": [["Cs", "1a", 0, 0, 0], ["Au", "1b", 0.5, 0.5, 0.5]]}}, "values": {"volume_Å3_per_atom": 37.51, "density_g_per_cm3": 7.3, "formation_energy_eV_per_atom": -0.32, "band_gap_eV": 1.27, "least_direct_gap_eV": 1.77, "magnetic_order": "none"}, "measured": ["Measured at 293 K: a = 4.258 Å (Zachwieja, Zeitschrift für anorganische und allgemeine Chemie 619, 1095, 1993; COD 1517937). The relaxed volume is 2.8% smaller."], "notes_on_the_results": {"notes": ["Relaxed CsAu: space group Pm-3m, 2 atoms in the primitive cell, 37.51 Å³ per atom, 7.30 g/cm³", "Neighbours: Cs has 8 Au at 3.65 Å and 6 Cs at 4.22 Å. Au has 8 Cs at 3.65 Å [cube].", "Formation energy: −0.320 eV per atom, from bcc Cs (space group Im-3m) and fcc Au (space group Fm-3m).", "Magnetism: no moments survive from a start with parallel spins.", "Band gap (r²SCAN+D3): 1.27 eV, indirect, from R to X. The least direct gap is 1.77 eV, at R."]}, "run_times": {"this_calculation": ["r²SCAN+D3 single point (2 atoms, 108 k-points, spin-polarised): 3 s on 4 vCPUs (AMD EPYC).", "r²SCAN+D3 relaxation, 2 runs (2 atoms): 4 s (108 k-points, 7 steps) and 4 s (500 k-points, 4 steps) on 4 vCPUs (AMD EPYC).", "r²SCAN+D3 single point with band energies, 2 runs (2 atoms, 128 k-points): 1 s (bands at 5 k-points) and 5 s (bands at 50 k-points) on 4 vCPUs.", "s-dftd3, D3 dispersion energies at several volumes (2 atoms): 1 s on 4 vCPUs (AMD EPYC).", "Together these used 72 vCPU-seconds."]}}